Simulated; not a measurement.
{"formula": "Ni8Si2P", "space_group": "C2/m", "property": "plasma frequency and Fermi velocity", "method": {"name": "r²SCAN", "program": "The DFT code and BoltzTraP2 26.3.1", "known_error": "In our tests on 28 metals, its plasma frequencies missed the measured ones by 13% in the median and were mostly too high, most of all in the magnets Fe and FeSn, at 1.7 and 2.6 times the measured."}, "notes": ["BoltzTraP2 interpolated the bands from 1352 irreducible k-points. The sums over the Fermi surface are at 300 K, without spin–orbit coupling. The plasma frequency is Drude's, unscreened. All electrons are taken to have one mean free path λ, which isn't calculated. Correlations that make electrons heavier are left out."], "structure": {"cell": {"a": 13.155, "b": 3.771, "c": 5.087, "beta": 109.39}, "sites": [["Ni", "4i", 0.1041, 0, 0.4307], ["Ni", "4i", 0.1572, 0, 0.948], ["Ni", "4i", 0.2986, 0, 0.7221], ["Ni", "4i", 0.4808, 0, 0.2289], ["Si", "4i", 0.32, 0, 0.304], ["P", "2a", 0, 0, 0]], "relaxed_in": "r²SCAN", "starting_structure": "a calculated one from the Alexandria database"}, "values": {"plasma_frequency_eV": 3.79, "rms_fermi_velocity_1e5_m_per_s": 4.0, "resistivity_times_mean_free_path_1e-16_ohm_m2": 14.4, "lowest_plasma_frequency_eV": 2.46, "highest_plasma_frequency_eV": 5.07, "resistivity_times_mean_free_path_along_best_axis_1e-16_ohm_m2": 8.62, "resistivity_times_mean_free_path_along_worst_axis_1e-16_ohm_m2": 28.8}, "ground_state": {"method": "r²SCAN", "program": "dft", "energy_above_hull_meV_per_atom": 40, "magnetic_order": "none"}, "notes_on_the_results": {"notes": ["The plasma frequency is 5.07 eV along b, 3.36 at 5° from c and 2.46 at 5° from the normal to the bc plane, with a root mean square of 3.79. On their own k-mesh, these sums have 0.37 states per eV and atom at the Fermi level.", "The resistivity times λ is 8.62 × 10⁻¹⁶ Ω m² along b, 17.4 at 5° from c and 28.8 at 5° from the normal to the bc plane, with a harmonic mean of 14.4."]}, "run_times": {"this_property": ["r²SCAN single point with band energies, 6 runs (11 atoms, 384 k-points): from 11 s (bands at 176 k-points) to 32 s (bands at 676 k-points) on 16 vCPUs (AMD EPYC), summing to 1.9 min.", "BoltzTraP2, band interpolation and Boltzmann transport, 3 runs (11 atoms, 7 bands): from 6 s (176 irreducible k-points) to 15 s (1,352 irreducible k-points) on 4 vCPUs (AMD EPYC), summing to 29 s.", "Together these used 32 vCPU-minutes."]}}